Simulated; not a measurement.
{"material": "Hf0.5Zr0.5O2 with Li on 6.25% of the cation sites and compensating vacancies on 4.69% of the O sites, stress-free", "wanted": "its permittivity, stiffness and piezoelectric constants", "series": ["Fluorite oxides with 2 Li on cation sites and 3 anion vacancies, in a cell of 32 formula units, stress-free: the host changes", "Hf0.5Zr0.5O2 with 2 X on cation sites and 3 anion vacancies, in a cell of 32 formula units, stress-free: the element X changes"], "method": "Plane-wave PAW DFT in our DFT code, at 0 K, in a neutral periodic cell of 32 formula units, Hf15Zr15Li2O61, with a smooth cutoff centred at 570 eV (510 in HSE06). Structures were searched with the learned potential PET-MAD, and relaxed on the forces of r²SCAN+rVV10. The cations are in one fixed quasi-random arrangement. Vacancies and guest anions are on the lowest sites that a search of each stress-free phase found. The search for the tetragonal phase leans against forms in which Hf and Zr lose their eighth bond, so such a form can lie lower. The cell's edges are relaxed and its angles held, but for the monoclinic one. Values in r²SCAN, PBEsol, LDA and HSE06 are each relaxed again in that functional, on its own lattice. Gaps are between the last filled and the first empty level on four k-points that include Γ, after a search for lower electronic states. Optical permittivities and Born charges are by perturbation theory, on k-points that our DFT code refines. The ions' harmonic response, the stiffness and the Berry phases are by finite differences on the k-point (¼, ¼, ¼), and in HSE06 on those four points.", "definitions": "Permittivities are relative and at fixed strain, stiffnesses are at fixed field, and piezoelectric constants are the proper ones. All are those of one domain, with no part from moving walls, hopping defects or a change of phase. Axes 1, 2 and 3 are x, y and z, which lie along or near each cell's a, b and c. In the polar phase a is the long axis, and c points along the polarisation as counted from the fluorite structure. The tetragonal phase has a cell like the fluorite's, and its fourfold axis is that of its largest shift, which is usually a. d33f is along c, with the plane across it clamped. A mean is a third of the trace. The effective polar frequency is that at which one vibration with all the Born charges' strength would give the ions' part of the permittivity. The shifts are means along axis 3, for a field or a strain along it, and linearity is tested only there. Coordinations are Hoppe's effective ones.", "known_errors": ["Mean errors of r²SCAN+rVV10 against measurements at room temperature, with marks that were set beforehand: monoclinic and polar fluorites' static permittivity, 17% on 4 values (mark 25%); bulk yttria-stabilised zirconia's static permittivity, 21% on 4 values (mark 20%) and 44% on 1 change with doping, which misses; doped tetragonal and cubic films' static permittivity, 41% on 6 values (mark 25%), which misses; yttria-stabilised zirconia's optical permittivity, 9% on 1 value (mark 10%).", "For HfO2 and its alloys alone, the sizes were off by these amounts: static permittivity −31 to +145% (8 values).", "For ZrO2 and its alloys alone, the sizes were off by these amounts: static permittivity −11 to +27% (6 values); optical permittivity +9% (1 value).", "Laboratories differ by up to about half on these permittivities. Stiffnesses, piezoelectric constants, strained films and uncompensated vacancies weren't checked against measurements.", "Against denser k-meshes, in one or two doped cells, the semilocal permittivities, stiffnesses and e33 moved by 0.2% at most, and the shears' e by under 2%, but the one k-point splits tetragonal HfO2's two equal principal values by up to 6%.", "In 16 polar cells VASP, along our DFT code's patterns of shifts, differed on average by 2.9% in the ions' part of ε33, 3.7% in e33 and 0.6% in C33.", "In 3 doped hafnias, the standard deviation between two or three quasi-random arrangements was 0 to 2% in the monoclinic phase's mean static permittivity, 1 to 5% in the polar one's, 18 to 39% in the tetragonal one's and 7 to 43% in e33.", "In 5 doped zirconias, the standard deviation between two or three quasi-random arrangements was 0 to 1% in the monoclinic phase's mean static permittivity, 1 to 10% in the polar one's, 2 to 7% in the tetragonal one's and 3 to 32% in e33."], "doubts": ["Some of these results are doubtful; see the notes after them."], "phases": {"polar orthorhombic (Pca2₁)": {"mean_static_permittivity": {"r²SCAN+rVV10": 33.1, "r²SCAN": 27.8, "PBEsol": 28.8, "HSE06": 26.6}, "static_permittivity_11_22_33": {"r²SCAN+rVV10": [20.4, 25.7, 53.3], "r²SCAN": [20.7, 25.9, 36.9], "PBEsol": [21.4, 27.0, 38.0], "HSE06": [20.1, 24.9, 34.9]}, "mean_optical_permittivity": {"r²SCAN+rVV10": 4.71, "r²SCAN": 4.68, "PBEsol": 5.11, "HSE06": 4.37}, "e33_C_per_m2": {"r²SCAN+rVV10": 0.76, "r²SCAN": -0.02, "PBEsol": -0.02, "HSE06": -0.04}, "e31_C_per_m2": {"r²SCAN+rVV10": 3.67, "r²SCAN": 0.79, "PBEsol": 1.2, "HSE06": 0.71}, "e32_C_per_m2": {"r²SCAN+rVV10": -1.22, "r²SCAN": -1.2, "PBEsol": -1.07, "HSE06": -1.14}, "e15_C_per_m2": {"r²SCAN+rVV10": 0.26, "r²SCAN": 0.17, "PBEsol": 0.2, "HSE06": 0.14}, "e24_C_per_m2": {"r²SCAN+rVV10": 0.93, "r²SCAN": 0.85, "PBEsol": 0.91, "HSE06": 0.75}, "d33_pm_per_V": {"r²SCAN+rVV10": 1.4, "r²SCAN": 0.4, "PBEsol": 0.1, "HSE06": 0.4}, "d31_pm_per_V": {"r²SCAN+rVV10": 20.6, "r²SCAN": 5.4, "PBEsol": 6.9, "HSE06": 4.9}, "d32_pm_per_V": {"r²SCAN+rVV10": -10.6, "r²SCAN": -5.2, "PBEsol": -5.3, "HSE06": -4.7}, "d15_pm_per_V": {"r²SCAN+rVV10": 4.6, "r²SCAN": 3.3, "PBEsol": 3.7, "HSE06": 2.7}, "d24_pm_per_V": {"r²SCAN+rVV10": 15.3, "r²SCAN": 13.3, "PBEsol": 15.1, "HSE06": 11.3}, "d33f_pm_per_V": {"r²SCAN+rVV10": 2.08, "r²SCAN": 0.01, "PBEsol": 0.01, "HSE06": -0.04}, "C11_C22_C33_GPa": {"r²SCAN+rVV10": [249, 380, 387], "r²SCAN": [281, 372, 385], "PBEsol": [279, 361, 371], "HSE06": [278, 379, 390]}, "C23_C13_C12_GPa": {"r²SCAN+rVV10": [129, 80, 127], "r²SCAN": [126, 90, 121], "PBEsol": [125, 93, 123], "HSE06": [125, 86, 117]}, "C44_C55_C66_GPa": {"r²SCAN+rVV10": [64, 60, 78], "r²SCAN": [66, 58, 77], "PBEsol": [62, 58, 77], "HSE06": [70, 58, 77]}, "Hill_bulk_and_shear_moduli_GPa": {"r²SCAN+rVV10": [181, 82], "r²SCAN": [187, 83], "PBEsol": [185, 80], "HSE06": [185, 84]}, "gap_eV": {"r²SCAN+rVV10": 4.36, "r²SCAN": 4.39, "PBEsol": 3.87, "HSE06": 5.57}, "lattice_constants_A": {"r²SCAN+rVV10": [5.202, 5.051, 5.092], "r²SCAN": [5.225, 5.061, 5.104], "PBEsol": [5.2, 5.044, 5.085], "HSE06": [5.217, 5.056, 5.098]}, "no_value": {"LDA": "It relaxed to a structure nearer to the tetragonal phase. It ended 0.32 Å rms from the pure tetragonal phase, with 2 atoms over 0.7 Å from its sites, and 16% of the way to the antipolar phase."}, "what_explains_them_in_r²SCAN+rVV10": {"volume_per_cation_site_A3": 33.45, "density_g_per_cm3": 7.812, "by_element": {"Li": {"coordination": 4.0, "bond_A": 2.028, "bader_charge_e": 0.91, "mean_born_charge_e": 1.16, "shift_against_O_pm_per_MV_per_cm": 3.82, "shift_against_O_pm_per_percent_of_strain": -0.56}, "Hf": {"coordination": 6.5, "bond_A": 2.116, "bader_charge_e": 2.72, "mean_born_charge_e": 5.15, "shift_against_O_pm_per_MV_per_cm": 3.54, "shift_against_O_pm_per_percent_of_strain": 0.21}, "Zr": {"coordination": 6.5, "bond_A": 2.14, "bader_charge_e": 2.69, "mean_born_charge_e": 5.27, "shift_against_O_pm_per_MV_per_cm": 3.04, "shift_against_O_pm_per_percent_of_strain": 0.26}, "O": {"coordination": 3.3, "bond_A": 2.125, "bader_charge_e": -1.36, "mean_born_charge_e": -2.6}}, "largest_shear_stress_that_the_held_shape_leaves_GPa": 1.0, "anions'_mean_polar_shift_A": 0.193, "vacancies'_and_guest_anions'_sites": [{"what": "anion vacancy", "bonded_sites": ["Hf", "Li", "Zr"], "nearest_dopant_A": 2.2, "nearest_vacancy_A": 3.0}, {"what": "anion vacancy", "bonded_sites": ["Hf", "Li", "Zr"], "nearest_dopant_A": 2.0, "nearest_vacancy_A": 5.1}, {"what": "anion vacancy", "bonded_sites": ["Hf", "Li", "Zr"], "nearest_dopant_A": 2.0, "nearest_vacancy_A": 3.0}], "effective_polar_frequency_per_cm": 239, "ions'_part_of_the_permittivity_33": {"linear": 48.6, "between fields of ±1 MV/cm": 69.2}, "with_the_ions_clamped": {"e33_C_per_m2": 0.45, "C33_GPa": 441}, "ions'_part_of_e33_C_per_m2": {"linear": 0.32, "between strains of ±0.5%": 0.29}}}, "tetragonal (P4₂/nmc)": {"mean_static_permittivity": {"r²SCAN+rVV10": 36.7, "r²SCAN": 28.1, "PBEsol": 28.7, "LDA": 39.0, "HSE06": 38.1}, "static_permittivity's_principal_values": {"r²SCAN+rVV10": [30.3, 34.7, 45.0], "r²SCAN": [24.5, 28.9, 30.9], "PBEsol": [25.3, 29.5, 31.2], "LDA": [25.3, 31.4, 60.3], "HSE06": [30.4, 34.3, 49.7]}, "mean_optical_permittivity": {"r²SCAN+rVV10": 4.74, "r²SCAN": 4.7, "PBEsol": 5.13, "LDA": 5.15, "HSE06": 4.41}, "gap_eV": {"r²SCAN+rVV10": 4.39, "r²SCAN": 4.44, "PBEsol": 3.92, "LDA": 3.92, "HSE06": 5.6}, "lattice_constants_A": {"r²SCAN+rVV10": [5.098, 5.122, 5.09], "r²SCAN": [5.123, 5.142, 5.1], "PBEsol": [5.102, 5.12, 5.08], "LDA": [5.047, 5.071, 5.04], "HSE06": [5.101, 5.126, 5.096]}, "share_of_Hf_and_Zr_with_eight_bonds_of_those_that_vacancies_allow": {"r²SCAN+rVV10": 0.48, "r²SCAN": 0.32, "PBEsol": 0.32, "LDA": 0.59, "HSE06": 0.48}, "no_value": {"r²SCAN+rVV10": "It's unstable against some strain, so nothing that rests on its stiffness is given."}, "note": "In r²SCAN+rVV10 it's nearer to the cubic phase than to the tetragonal one.", "what_explains_them_in_r²SCAN+rVV10": {"volume_per_cation_site_A3": 33.22, "density_g_per_cm3": 7.865, "by_element": {"Li": {"coordination": 4.4, "bond_A": 2.067, "bader_charge_e": 0.91, "mean_born_charge_e": 1.16, "shift_against_O_pm_per_MV_per_cm": 1.42}, "Hf": {"coordination": 6.5, "bond_A": 2.122, "bader_charge_e": 2.73, "mean_born_charge_e": 5.24, "shift_against_O_pm_per_MV_per_cm": 1.16}, "Zr": {"coordination": 6.8, "bond_A": 2.153, "bader_charge_e": 2.69, "mean_born_charge_e": 5.35, "shift_against_O_pm_per_MV_per_cm": 1.04}, "O": {"coordination": 3.5, "bond_A": 2.137, "bader_charge_e": -1.36, "mean_born_charge_e": -2.64}}, "largest_shear_stress_that_the_held_shape_leaves_GPa": 1.4, "anions'_mean_tetragonal_shift_along_a_b_c_A": [0.01, 0.1, 0.02], "vacancies'_and_guest_anions'_sites": [{"what": "anion vacancy", "bonded_sites": ["Li", "Zr", "Zr", "Zr"], "nearest_dopant_A": 2.2, "nearest_vacancy_A": 5.7}, {"what": "anion vacancy", "bonded_sites": ["Hf", "Hf", "Hf", "Li"], "nearest_dopant_A": 2.2, "nearest_vacancy_A": 3.6}, {"what": "anion vacancy", "bonded_sites": ["Hf", "Hf", "Li", "Zr"], "nearest_dopant_A": 2.2, "nearest_vacancy_A": 3.6}], "effective_polar_frequency_per_cm": 229, "ions'_part_of_the_permittivity_33": {"linear": 26.8, "between fields of ±1 MV/cm": 27.3}}}, "monoclinic (P2₁/c)": {"mean_static_permittivity": {"r²SCAN+rVV10": 17.6, "r²SCAN": 18.0, "PBEsol": 18.5, "LDA": 17.5, "HSE06": 17.4}, "static_permittivity's_principal_values": {"r²SCAN+rVV10": [15.3, 18.4, 19.1], "r²SCAN": [15.6, 18.8, 19.5], "PBEsol": [16.0, 19.3, 20.0], "LDA": [15.2, 18.3, 19.0], "HSE06": [15.3, 18.1, 18.8]}, "mean_optical_permittivity": {"r²SCAN+rVV10": 4.54, "r²SCAN": 4.52, "PBEsol": 4.92, "LDA": 4.93, "HSE06": 4.22}, "Hill_bulk_and_shear_moduli_GPa": {"r²SCAN+rVV10": [192, 89]}, "gap_eV": {"r²SCAN+rVV10": 4.19, "r²SCAN": 4.24, "PBEsol": 3.75, "LDA": 3.71, "HSE06": 5.37}, "lattice_constants_A": {"r²SCAN+rVV10": [5.297, 5.127, 5.158], "r²SCAN": [5.313, 5.142, 5.169], "PBEsol": [5.29, 5.123, 5.158], "LDA": [5.244, 5.081, 5.119], "HSE06": [5.306, 5.143, 5.16]}, "what_explains_them_in_r²SCAN+rVV10": {"angles_deg": [90.0, 90.0, 99.2], "volume_per_cation_site_A3": 34.57, "density_g_per_cm3": 7.558, "by_element": {"Li": {"coordination": 4.3, "bond_A": 2.043, "bader_charge_e": 0.91, "mean_born_charge_e": 1.15, "shift_against_O_pm_per_MV_per_cm": 0.84}, "Hf": {"coordination": 6.5, "bond_A": 2.116, "bader_charge_e": 2.71, "mean_born_charge_e": 5.07, "shift_against_O_pm_per_MV_per_cm": 0.53}, "Zr": {"coordination": 6.4, "bond_A": 2.129, "bader_charge_e": 2.67, "mean_born_charge_e": 5.17, "shift_against_O_pm_per_MV_per_cm": 0.54}, "O": {"coordination": 3.4, "bond_A": 2.121, "bader_charge_e": -1.35, "mean_born_charge_e": -2.56}}, "largest_shear_stress_that_the_held_shape_leaves_GPa": 0.4, "vacancies'_and_guest_anions'_sites": [{"what": "anion vacancy", "bonded_sites": ["Hf", "Li", "Zr"], "nearest_dopant_A": 2.0, "nearest_vacancy_A": 2.8}, {"what": "anion vacancy", "bonded_sites": ["Hf", "Li", "Zr"], "nearest_dopant_A": 2.0, "nearest_vacancy_A": 6.2}, {"what": "anion vacancy", "bonded_sites": ["Hf", "Li", "Zr"], "nearest_dopant_A": 2.1, "nearest_vacancy_A": 2.8}], "effective_polar_frequency_per_cm": 346, "ions'_part_of_the_permittivity_33": {"linear": 13.7, "between fields of ±1 MV/cm": 13.7}}}}, "changes": {"from": "Hf0.5Zr0.5O2, stress-free", "the polar phase's mean static permittivity": {"r²SCAN+rVV10": 10.2, "r²SCAN": 4.2, "PBEsol": 4.6, "HSE06": 3.9, "methods_agree_on_the_sign": "yes"}, "the polar phase's e33, in C/m²": {"r²SCAN+rVV10": 2.28, "r²SCAN": 1.35, "PBEsol": 1.42, "HSE06": 1.31, "methods_agree_on_the_sign": "yes"}, "the polar phase's d33 with its plane clamped, in pm/V": {"r²SCAN+rVV10": 5.96, "r²SCAN": 3.49, "PBEsol": 3.83, "HSE06": 3.28, "methods_agree_on_the_sign": "yes"}, "the tetragonal phase's mean static permittivity": {"r²SCAN+rVV10": -23.5, "r²SCAN": -49.2, "PBEsol": -34.7, "LDA": -7.2, "HSE06": -24.8, "methods_agree_on_the_sign": "yes"}, "the monoclinic phase's mean static permittivity": {"r²SCAN+rVV10": -0.9, "r²SCAN": -0.8, "PBEsol": -0.9, "LDA": -1.0, "HSE06": -0.7, "methods_agree_on_the_sign": "yes"}}, "r²SCAN+rVV10_structure_of_the_polar_phase": {"cell_A": [[10.405, 0.0, 0.0], [0.0, 10.102, 0.0], [0.0, 0.0, 10.183]], "fractional_positions": {"Li": "0.9855 0.9535 0.0090; 0.7807 0.4911 0.7059", "Hf": "0.9830 0.9879 0.5143; 0.0170 0.7613 0.2508; 0.9865 0.4996 0.4944; 0.0211 0.2733 0.7382; 0.7335 0.7549 0.4961; 0.7427 0.2600 0.5155; 0.4929 0.7572 0.7353; 0.5130 0.7574 0.2484; 0.4929 0.4906 0.0054; 0.4890 0.4886 0.5042; 0.5230 0.2643 0.7551; 0.2634 0.9884 0.2509; 0.2323 0.7607 0.0012; 0.2306 0.7602 0.5018; 0.2494 0.2591 0.9891", "Zr": "0.0102 0.7583 0.7597; 0.9787 0.4921 0.9901; 0.9940 0.2548 0.2558; 0.7452 0.9801 0.7487; 0.7697 0.9976 0.2559; 0.7467 0.7674 0.0133; 0.7653 0.4978 0.2539; 0.7421 0.2564 0.0095; 0.4899 0.9945 0.9967; 0.4850 0.9985 0.4992; 0.5184 0.2609 0.2585; 0.2522 0.9953 0.7592; 0.2693 0.4961 0.7485; 0.2611 0.4905 0.2446; 0.2360 0.2516 0.4909", "O": "0.8585 0.8758 0.8753; 0.8758 0.8530 0.6273; 0.8672 0.8615 0.3805; 0.8803 0.8508 0.1349; 0.9130 0.6003 0.8309; 0.8208 0.5926 0.5458; 0.9362 0.5924 0.3154; 0.8145 0.5924 0.0707; 0.8895 0.3079 0.8831; 0.8950 0.3633 0.6162; 0.8612 0.3569 0.3739; 0.8853 0.3724 0.1276; 0.8428 0.1091 0.6291; 0.9170 0.1043 0.3661; 0.8583 0.1218 0.1188; 0.6083 0.8510 0.8704; 0.6254 0.8850 0.6232; 0.6101 0.8927 0.3732; 0.6392 0.9007 0.1221; 0.5747 0.6518 0.5812; 0.6818 0.6664 0.3179; 0.5732 0.6583 0.0734; 0.6168 0.3771 0.8899; 0.6364 0.3851 0.6288; 0.6187 0.3943 0.3824; 0.6363 0.3918 0.1337; 0.6725 0.1250 0.8627; 0.5878 0.1402 0.6024; 0.6718 0.1507 0.3517; 0.5766 0.1484 0.0972; 0.3598 0.8601 0.8714; 0.3751 0.8636 0.6208; 0.3635 0.8550 0.3725; 0.3895 0.8598 0.1205; 0.4491 0.5896 0.8264; 0.3290 0.6027 0.5810; 0.4331 0.5903 0.3223; 0.3195 0.5891 0.0710; 0.3694 0.3619 0.8727; 0.3911 0.3557 0.6253; 0.3634 0.3621 0.3742; 0.3889 0.3546 0.1234; 0.4182 0.1044 0.8354; 0.3225 0.0979 0.5825; 0.4182 0.1019 0.3358; 0.3117 0.0919 0.0761; 0.1120 0.8870 0.8805; 0.1295 0.8933 0.6304; 0.1133 0.8946 0.3824; 0.1402 0.8829 0.1346; 0.1840 0.6580 0.8255; 0.0718 0.6571 0.5808; 0.1826 0.6544 0.3313; 0.0735 0.6451 0.0799; 0.1228 0.4028 0.8647; 0.1428 0.3930 0.6175; 0.1101 0.3908 0.3667; 0.1310 0.3516 0.1152; 0.1513 0.1499 0.8463; 0.0809 0.1510 0.5834; 0.1661 0.1510 0.3146"}}, "notes_on_the_results": {"doubts": ["In every method the polar cell lies 25 to 28% of the way from the pure phase to the tetragonal phase, so its piezoelectric constants can be far from an undistorted one's.", "The polar phase's ions don't respond linearly to fields of ±1 MV/cm in r²SCAN+rVV10, so its linear values may hold only for much smaller ones.", "The methods disagree widely on the polar phase's e33, in C/m²: from -0.04 to 0.76.", "In every method the tetragonal cell has distorted with the cell's own period, and only 32 to 59% of the Hf and Zr that could have eight bonds keep them. That can halve its permittivity.", "In r²SCAN+rVV10 the tetragonal cell would deform if it were wholly free, so its permittivity is only that of a held cell. The other methods weren't tested for that.", "The tetragonal phase's atoms moved further after its cell was relaxed, which leaves a stress of 0.4 GPa in LDA."]}, "run_times": ["one phase's search with PET-MAD, and its r²SCAN+rVV10 relaxations in our DFT code, 6 runs (93 atoms): 652 to 7,786 s each on 8 vCPUs (AMD EPYC, Intel Xeon).", "r²SCAN+rVV10 relaxations and responses to fields and strains, for 3 phases, in our DFT code (93 atoms): 4,969 s on 16 vCPUs (Intel Xeon).", "the phases relaxed again in r²SCAN, in our DFT code, with steps from PET-MAD (93 atoms): 241 s on 8 vCPUs (Intel Xeon).", "r²SCAN relaxations and responses to fields and strains, for 3 phases, in our DFT code (93 atoms): 4,104 s on 16 vCPUs (Intel Xeon).", "the phases relaxed again in PBEsol, in our DFT code, with steps from PET-MAD (93 atoms): 312 s on 8 vCPUs (Intel Xeon).", "PBEsol relaxations and responses to fields and strains, for 3 phases, in our DFT code (93 atoms): 4,991 s on 16 vCPUs (Intel Xeon).", "the phases relaxed again in LDA, in our DFT code, with steps from PET-MAD (93 atoms): 726 s on 8 vCPUs (Intel Xeon).", "LDA relaxations and responses to fields and strains, for 2 phases, in our DFT code (93 atoms): 749 s on 16 vCPUs (AMD EPYC).", "HSE06 relaxations and responses to fields and strains, for 3 phases, in our DFT code (93 atoms): 526 s on one H100."]}